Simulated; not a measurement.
{"property": "XPS core-level shifts at a defect", "host": "wurtzite ZnO", "formula": "ZnO", "space_group": "P6_3mc", "defect": "Ga on a site of Zn next to Li on a site of Zn", "symbol": "Ga_Zn–Li_Zn(0)", "charge": 0, "series": ["Core-level shifts of Li in wurtzite ZnO", "Core-level shifts of Ga in wurtzite ZnO", "Core-level shifts of the host's atoms around a guest on a site of Zn next to Li on a site of Zn in wurtzite ZnO"], "method": "Every value is calculated by DFT, and not measured, in the plane-wave PAW program VASP 6.6.1. The cell has 140 sites, on a lattice from r²SCAN in our DFT code, with one mean-value k-point, a cutoff of 410 eV, a finer grid for the density than usual and the PAW files Ga_d_GW, Li_GW, O and Zn. The start is the lowest state of this charge in an earlier search of many sites, shapes and spins, in r²SCAN and HSE06. Its relaxation is in the meta-GGA r²SCAN, as a closed shell. That state's bonds, charges and core levels are used to choose at most three atoms, within 5.5 Å of the defect. On that structure, r²SCAN, the screened hybrid HSE06 and the GGA PBEsol give each one's binding energy as the difference of two total energies (ΔSCF), without and with a whole core hole. Its electron leaves the cell, the valence electrons relax, and the atoms and the other core electrons are held. The hole has no spin, and there is no spin–orbit coupling. Such an energy holds a constant of the PAW file, so only its shift is given, from a reference in the same supercell. Our own code aligns each cell with the perfect one by its far atoms' core levels, and takes out the potential of a charged defect's images, as Kumagai and Oba's point charges (Phys. Rev. B 89, 195205) in the crystal's calculated static permittivity. Bader charges are from critic2, with the smooth valence density summed in the whole density's basins, so they can differ from all-electron ones. The warm-ups start from neutral atoms' density, which in a charged cell draws a harmless warning from VASP's mixer (BRMIX).", "definitions": "A positive shift is to a higher binding energy. It's that between two peaks of one sample, with one Fermi level, in the limit of few defects. A defect that moves the Fermi level also moves all the peaks together, which isn't counted. A charged defect's own potential is counted, with no screening by free carriers or by a nearby defect of the other sign. The initial-state part is from the Kohn–Sham core level in the ground state, and the screening part is the rest, which is negative where the electrons screen the hole better than at the reference. The final state is the one that an SCF with a closed shell reached, and there are no satellites, widths or intensities. Few atoms lie beside a dilute defect, so a shift doesn't show that its peak could be seen. A small v is a vacancy.", "lab_check": "This method missed its lab check, whose mark was a mean miss of 25%. On 36 shifts of a host's atom with one or two known bonds changed, r²SCAN's mean miss was 0.63 eV, or 56% of the measured shifts' mean size (59% in HSE06 and 52% in PBEsol). Of the 34 that were measured at 0.3 eV or more, it gave 33 the right sign and 1 almost no shift, but it gave the smaller shift of Si–H in silicon the wrong sign. All are lines of O, C, Si, Ge or As, so no metal's line was checked, and none was measured at a lone defect in a bulk crystal. They are of the same bond at a surface, at an interface or in a film, where its strain, screening and charge differ. Our shift was too large in 13 of the 14 where our defect was charged (mostly O–H), and too small in 15 of the 22 where it was neutral. On 6 shifts between two forms of a guest, mostly in heavily doped or implanted samples, r²SCAN's mean miss was 2.55 eV (89%), with every sign right. Most of that miss is from two shifts in SiO₂ between forms of opposite charge, which it made about 2.5 times too large.", "known_error": "In our tests in r²SCAN, a cell about twice as large moved 35 shifts at 16 charged defects by a mean 0.02 eV (1.5% of their mean size) and at most 0.08, and 12 shifts at 6 neutral ones by a mean 0.04 eV (6%) and at most 0.15, at a deep defect in silicon. A cutoff of 600 eV with harder PAW files for the light elements moved 20 shifts by a mean 0.01 eV (0.7%). Like atoms' core levels in the perfect cells differ by up to 0.04 eV, and mostly by under 0.01, so a shift of under 0.1 eV means little. Searching 61 defects again, with three times the random moves, found a lower state at 7 of their 183 stable charges (4%).", "lines": [{"line": "Li 1s", "atom": "Li1", "which": "the defect's own Li", "neighbours_in_r²SCAN": "4 O at 1.95 to 2.06 Å", "Bader_charge_in_r²SCAN_e": 0.86, "against": "the line of Li_Zn(-1) in the same crystal", "shift_eV": {"r²SCAN": 0.53, "HSE06": 0.55, "PBEsol": 0.51}, "agreement_between_methods": "The three methods agree on the sign. They span 0.04 eV, or 8% of their mean size.", "parts_in_r²SCAN_eV": {"initial_state": 0.51, "screening": 0.02}, "alignment_and_images_included_in_r²SCAN_eV": 0.4, "reference_sites_in_r²SCAN": [{"neighbours": "4 O at 1.97 to 1.98 Å", "Bader_charge_e": 0.86}]}, {"line": "Ga 2p", "atom": "Ga2", "which": "the defect's own Ga", "neighbours_in_r²SCAN": "4 O at 1.84 to 1.89 Å", "Bader_charge_in_r²SCAN_e": 1.86, "against": "the line of Ga_Zn(+1) in the same crystal", "shift_eV": {"r²SCAN": -0.52, "HSE06": -0.54, "PBEsol": -0.49}, "agreement_between_methods": "The three methods agree on the sign. They span 0.05 eV, or 10% of their mean size.", "parts_in_r²SCAN_eV": {"initial_state": -0.54, "screening": 0.02}, "alignment_and_images_included_in_r²SCAN_eV": -0.42, "reference_sites_in_r²SCAN": [{"neighbours": "4 O at 1.87 to 1.88 Å", "Bader_charge_e": 1.86}]}, {"line": "O 1s", "atom": "O3", "which": "the O whose bonds the defect changes most, or one of several such, which is on or near a site of its own, 1.8 Å from the nearest part of the defect", "neighbours_in_r²SCAN": "1 Ga at 1.84 Å, 2 Zn at 1.98 Å and 1 Li at 2.06 Å", "Bader_charge_in_r²SCAN_e": -1.3, "against": "the line of O in the perfect crystal", "shift_eV": {"r²SCAN": 0.19, "HSE06": 0.21, "PBEsol": 0.15}, "agreement_between_methods": "The three methods agree on the sign. They span 0.06 eV, or 33% of their mean size.", "parts_in_r²SCAN_eV": {"initial_state": 0.02, "screening": 0.17}, "alignment_and_images_included_in_r²SCAN_eV": -0.01, "reference_sites_in_r²SCAN": [{"neighbours": "4 Zn at 1.97 to 1.98 Å", "Bader_charge_e": -1.27}]}], "structure_in_r²SCAN": {"shape": "One Li lies on a 4-fold site of Zn, with 4 O at 1.95 to 2.06 Å. One Ga lies on a 4-fold site of Zn, with 4 O at 1.84 to 1.89 Å. Those two atoms are 3.20 Å apart.", "largest_force_eV_per_Å": 0.02, "triplet_above_the_closed_shell_at_this_structure_and_k_point_eV": 2.06, "nearest_and_most_shifted_atoms": {"columns": "atom, x, y and z (Å from the defect's middle), Bader charge (e), and initial-state shift (eV; Ga 2p, Li 1s, O 1s and Zn 2p) from its own site in the perfect crystal, or for one of the defect's own atoms from its reference", "rows": ["Li1 0.804 -0.462 -1.302 +0.86 +0.51", "Ga2 -0.804 0.462 1.302 +1.86 -0.54", "O3 0.719 -0.414 0.760 -1.30 +0.02", "O4 -2.363 -0.411 0.737 -1.29 +0.56", "O5 -0.825 2.249 0.737 -1.29 +0.57", "O6 -0.830 0.475 3.195 -1.29 +0.57", "O7 0.800 -2.319 -1.888 -1.29 -0.74", "O8 2.413 0.468 -1.889 -1.29 -0.75", "O9 -0.813 0.471 -1.882 -1.29 -0.65", "Zn10 2.400 0.457 -3.829 +1.27 -0.20", "Zn11 0.802 -2.307 -3.828 +1.27 -0.20", "Zn12 -0.793 0.459 -3.832 +1.27 -0.17", "Zn13 2.392 -3.229 -1.291 +1.27 -0.20", "Zn14 0.797 -2.318 1.296 +1.28 +0.04", "Zn15 2.410 0.468 1.297 +1.28 +0.05", "Zn16 3.998 -0.458 -1.288 +1.27 -0.20", "Zn17 -0.825 2.355 3.931 +1.27 +0.22", "Zn18 -4.072 0.486 1.330 +1.27 +0.22"]}, "references": {"Ga_Zn(+1)": "One Ga lies on a 4-fold site of Zn, with 4 O at 1.87 to 1.88 Å.", "Li_Zn(-1)": "One Li lies on a 4-fold site of Zn, with 4 O at 1.97 to 1.98 Å."}, "primitive_cell_Å": ["3.2354 0.0000 0.0000", "-1.6177 2.8020 0.0000", "0.0000 0.0000 5.2115"], "supercell_matrix": [[2, 4, -1], [1, -3, -1], [-4, -3, -1]], "nearest_image_Å": 12.4}, "run_times": ["r²SCAN relaxation in VASP, with core levels and a triplet's single point, 3 runs (140 atoms): 518 to 757 s each on 16 vCPUs (AMD EPYC, Intel Xeon).", "r²SCAN relaxation of the perfect cell in VASP, with core levels (140 atoms): 606 s on 16 vCPUs (AMD EPYC).", "r²SCAN single point in VASP, and its Bader charges in critic2, 4 runs (140 atoms): 355 to 525 s each on 16 vCPUs (AMD EPYC).", "r²SCAN single points without a core hole and with each, in VASP, from a semilocal warm-up, 4 runs (140 atoms): 457 to 1,229 s each on 16 vCPUs (AMD EPYC, Intel Xeon).", "HSE06 single point without a core hole, in VASP, from a semilocal warm-up, 4 runs (140 atoms): 999 to 1,516 s each on 16 vCPUs (AMD EPYC, Intel Xeon).", "HSE06 single point with a core hole, in VASP, from a semilocal warm-up, 6 runs (140 atoms): 1,401 to 2,249 s each on 16 vCPUs (AMD EPYC, Intel Xeon).", "PBEsol single points without a core hole and with each, in VASP, from a semilocal warm-up, 4 runs (140 atoms): 320 to 730 s each on 16 vCPUs (AMD EPYC, Intel Xeon).", "PBEsol single point without a core hole, in VASP, from a semilocal warm-up (140 atoms): 241 s on 16 vCPUs (AMD EPYC)."]}